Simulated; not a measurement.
{"formula": "La5Ir2In2", "space_group": "Cmce", "property": "Mössbauer parameters", "of": {"nucleus": "193Ir"}, "method": {"name": "r²SCAN", "program": "dft", "known_error": "These runs use's own PAW data, which differ from the ground state's."}, "notes": ["Spin–orbit coupling is left out, which can move the gradients at and beside Ir and In. In our tests it moved some heavy elements' by next to nothing, and Bi's in Bi₂Se₃ by over half."], "values": {"sites": {"Ir": {"isomer_shift_mm_per_s": 2.52, "quadrupole_splitting_mm_per_s": -5.98, "Vzz_1e21_V_per_m2": -37.0, "asymmetry": 0.54, "Vzz_axis": "at 88° to its shortest bond (to La)"}}}, "structure": {"cell": {"a": 16.448, "b": 7.294, "c": 8.887}, "sites": [["La", "4a", 0, 0, 0], ["La", "16g", 0.1184, 0.1533, 0.3214], ["Ir", "8f", 0, 0.1367, 0.6185], ["In", "8d", 0.2141, 0, 0]], "relaxed_in": "r²SCAN", "starting_structure": "a calculated one from the Alexandria database"}, "ground_state": {"method": "r²SCAN", "program": "dft", "energy_above_hull_meV_per_atom": 70, "magnetic_order": "none"}, "notes_on_the_results": {"notes": ["The parameters are for atoms at rest. Velocities are for the γ ray of 73 keV. The splitting has the sign of eQVzz, for the ground level's tabulated quadrupole moment Q of +751 mb (Stone, IAEA, INDC(NDS)-0833, 2021).", "By Löwdin's projections in the DFT code, Ir's d orbitals hold 8.09 electrons, and dxy + dx²−y² − (dxz + dyz)/2 − dz² is +0.03, with z along the axis of Vzz. These counts move charge from anions to cations, so they compare only between sites with like neighbours, and to about 0.03 electron. A positive imbalance makes Vzz more positive, but uneven p orbitals, which aren't counted, often outweigh it.", "The isomer shift is against Ir metal, from the density at the nucleus by a straight line that is fitted to the measured shifts of 7 sites. So few sites make the known error itself unsure, and five of them are complex ions, which we calculated in salts of our own choice."]}, "run_times": {"this_property": ["r²SCAN single point with electric field gradients (18 atoms, 384 k-points): 3.3 min on 4 vCPUs (Intel Xeon).", "r²SCAN single point with electric field gradients on a coarser k-mesh as a check (18 atoms, 160 k-points): 3.5 min on 4 vCPUs (Intel Xeon).", "r²SCAN single point (18 atoms, 160 k-points): 20 s on 16 vCPUs (AMD EPYC).", "Together these used 33 vCPU-minutes."]}}